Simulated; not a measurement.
{"formula": "BaCu2SnS4", "space_group": "P3_121", "property": "surface energy and band edges", "of": {"face": "(1 0 -1 1)", "terminations": ["S, with Ba at 0.27 Å beneath it as cut", "Ba, with 2 S at 0.33 Å beneath it as cut"]}, "method": {"name": "r²SCAN on a slab", "program": "dft"}, "notes": ["The cut breaks 7.5 Ba–S (3.21 to 3.32 Å), 5.6 Cu–S (2.31 to 2.36 Å) and 0.9 Sn–S (2.43 Å) bonds per nm², for the two new faces together.", "The slab's two sides differ, so its energy and stress are their means, and any pair of numbers is in the order of the terminations.", "The slab is bare and stoichiometric. A learned potential (PET-OMat) chose its cut.", "The values leave out spin–orbit coupling.", "The remaining notes are on the crystal's structure and ground state.", "r²SCAN puts Cu's and Ag's filled d levels too high, so such a compound's gap is typically 0.6 to 1.1 eV too narrow, and can close."], "caution": "Some of these results are doubtful; see the notes after them.", "values": {"mean_surface_energy_J_per_m2": null, "ionisation_energy_eV": null, "electron_affinity_eV": null}, "structure": {"cell": {"a": 6.389, "c": 15.718}, "sites": [["Ba", "3a", 0.4261, 0, "1/3"], ["Cu", "6c", 0.0635, 0.4321, 0.4214], ["Sn", "3b", 0.2945, 0, "5/6"], ["S", "6c", 0.0601, 0.5582, 0.0469], ["S", "6c", 0.1124, 0.7653, 0.502]], "relaxed_in": "r²SCAN", "starting_structure": "a calculated one from the Materials Project", "slab": {"atoms": 72, "thickness_A": 15.7, "surface_cell": {"a": 6.39, "b": 16.97, "gamma": 79.1}}}, "ground_state": {"method": "r²SCAN", "program": "dft", "energy_above_hull_meV_per_atom": 0, "magnetic_order": "none"}, "notes_on_the_results": {"notes": ["As cut, the slab has an electric field inside, from a polar cut or from charge that passes between its sides, and it wasn't relaxed. Another termination of this face needn't have one. Such a field tilts a slab's levels, and makes its energy depend on its thickness. So its figures are unreliable, and none is given as a value."], "on_the_method": {"known_error": "None applies, since it gives no value."}}, "run_times": {"this_property": ["The learned potential PET-OMat, first guess at the structure, which DFT may not use (24 atoms): 8 s on 4 vCPUs (AMD EPYC).", "The learned potential PET-OMat, screening and relaxations of candidate slabs, 3 runs (at most 128 atoms): from 2.4 min (1 face) to 13 min (13 faces) on 16 vCPUs, summing to 23 min.", "r²SCAN single point, 29 runs: from 21 s (48 atoms, 6 k-points, cell with vacuum) to 12 min (144 atoms, 18 k-points, cell with vacuum) on 16 vCPUs, summing to 98 min.", "r²SCAN single point, 2 runs (24 atoms, 70 k-points): 1.7 to 1.9 min each on 4 vCPUs (AMD EPYC).", "r²SCAN relaxation in a fixed cell, 8 runs (cell with vacuum): from 50 s (48 atoms, 8 k-points, 5 steps) to 9.4 min (96 atoms, 12 k-points, 8 steps) on 16 vCPUs (AMD EPYC), summing to 27 min.", "r²SCAN relaxation in a fixed cell, 2 runs (144 atoms, 12 k-points, cell with vacuum): 6.7 min (6 steps) and 8.2 min (7 steps) on 32 vCPUs (AMD EPYC).", "r²SCAN single point with band energies, 4 runs (cell with vacuum): from 2.8 min (72 atoms, 10 k-points, bands at 17 k-points) to 15 min (144 atoms, 18 k-points, bands at 11 k-points) on 16 vCPUs (AMD EPYC), summing to 36 min.", "r²SCAN single point with band energies, 2 runs (24 atoms, bands at 1 k-point): 21 s (36 k-points) and 27 s (50 k-points) on 4 vCPUs (AMD EPYC).", "HSE06 single point with band energies (24 atoms, 36 k-points, bands at 1 k-point): 1.7 min on 16 vCPUs (Intel Xeon).", "HSE06 single point (96 atoms, 4 k-points, cell with vacuum): 11 min on 32 vCPUs (Intel Xeon).", "HSE06 single point, 3 runs (cell with vacuum): from 2.8 min (48 atoms, 6 k-points) to 31 min (96 atoms, 4 k-points) on 16 vCPUs, summing to 38 min.", "Together these used 74 vCPU-hours.", "These runs were for 6 cuts of its faces together."]}}